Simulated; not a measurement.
{"formula": "Sc2Cr2O7", "space_group": "C2/m", "property": "band gap and magnetic moments under pressure", "method": {"name": "r²SCAN+U (U = 1 eV on Cr), from cells of slightly less and more volume with the shape and atoms relaxed, at 0 K", "program": "dft", "known_error": "In our tests of r²SCAN on nine mostly stiff crystals without moments, the gap's dE/d ln V was on average 1.0 eV from the measured one and its dE/dP 7 meV per GPa, though a soft crystal's error per GPa can be many times that, and those tests say nothing of a magnet's slopes."}, "notes": ["The remaining notes are on the crystal's structure and ground state.", "In our tests on oxides, the gap in r²SCAN with a U missed measured ones by 0.5 eV on average, and was about as often too wide as too narrow.", "r²SCAN+U can choose the wrong magnetic order, or give one to a crystal that really has none."], "caution": "Some of these results are doubtful; see the notes after them.", "values": {"gap_slope_with_pressure_meV_per_GPa": 0.7, "gap_slope_with_log_volume_eV": -0.1, "least_direct_gap_slope_with_log_volume_eV": null, "log_moment_slope_with_log_volume": 0.28, "hydrostatic_bulk_modulus_GPa": 154}, "structure": {"cell": {"a": 6.26, "b": 8.903, "c": 5.022, "beta": 100.47}, "sites": [["Sc", "4g", 0, 0.3115, 0], ["Cr", "4i", 0.2535, 0, 0.3944], ["O", "2c", 0, 0, 0.5], ["O", "4i", 0.4302, 0, 0.7264], ["O", "8j", 0.2291, 0.1686, 0.2021]], "relaxed_in": "r²SCAN+U (U = 1 eV on Cr)", "starting_structure": "a calculated one from the Alexandria database"}, "ground_state": {"method": "r²SCAN+U", "program": "dft", "energy_above_hull_meV_per_atom": 71, "band_gap_eV": 1.88, "magnetic_order": "antiferromagnetic"}, "notes_on_the_results": {"notes": ["With 2% less and more volume (steps of 0.02 in ln V), and the shape and atoms relaxed, in the same magnetic order, the pressure changes by +3.17 and −3.00 GPa, which is a bulk modulus of 154 GPa. Each 1% of volume changes a by 0.19%, b by 0.46% and c by 0.37%, and the angles too.", "The r²SCAN+U gap changes by 0 meV when squeezed and by −4 meV when stretched, so dE/d ln V is −0.10 eV and dE/dP is 0.7 meV per GPa. The two sides differ, so that slope is rough.", "The least direct gap changes by +7 meV when squeezed and by −15 meV when stretched. Those make no single slope. The squeezed side alone gives a dE/d ln V of −0.35 eV and the stretched side −0.76, and neither counts as a result.", "The integral of the spin density's size, which is 0.38 μB per atom, changes by −0.54% when squeezed and by +0.58% when stretched, so d ln m/d ln V is 0.28.", "A slope of under 1 eV in the volume is within the method's error, so even its sign is unsure."]}, "run_times": {"this_property": ["r²SCAN+U relaxation in a fixed cell, 11 runs (22 atoms, 160 k-points, spin-polarised): from 28 s (4 steps) to 82 s (5 steps) on 16 vCPUs, summing to 8.4 min.", "r²SCAN+U single point with band energies, 3 runs (22 atoms, 160 k-points, spin-polarised): from 18 s to 1.7 min (both of those: bands at 70 k-points) on 16 vCPUs, summing to 2.6 min.", "Together these used 2.9 vCPU-hours."]}}